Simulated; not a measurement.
{"formula": "Cs2RbMn3Cl9", "space_group": "R-3m", "property": "band gap", "method": {"name": "HSE06, without phonons or spin–orbit coupling", "program": "dft"}, "notes": ["Whether the gap is direct is judged in the zone of the magnetic cell, which is twice as large as the crystal's primitive cell and folds its bands.", "Excitations within a partly filled d shell can absorb light far below this gap.", "The remaining notes are on the crystal's structure and ground state.", "r²SCAN+U+rVV10 can choose the wrong magnetic order, or give one to a crystal that really has none."], "values": {"band_gap_eV": 5.38, "gap_type": "direct", "least_direct_gap_eV": 5.38, "sizes_of_the_largest_moments_within_atomic_spheres_μB": {"Mn": 4.48}}, "structure": {"cell": {"a": 7.182, "c": 27.098}, "sites": [["Cs", "6c", 0, 0, 0.22], ["Rb", "3a", 0, 0, 0], ["Mn", "3b", 0, 0, 0.5], ["Mn", "6c", 0, 0, 0.3849], ["Cl", "9e", 0.5, 0, 0], ["Cl", "18h", 0.1612, 0.8388, 0.5572]], "relaxed_in": "r²SCAN+U+rVV10 (U = 1.7 eV on Mn)", "starting_structure": "a calculated one, made by putting other elements into a structure from the Materials Project or the Crystallography Open Database and relaxing it with the learned potential PET-OMat"}, "ground_state": {"method": "r²SCAN+U+rVV10", "program": "dft", "energy_above_hull_meV_per_atom": 2, "band_gap_eV": 4.5, "magnetic_order": "antiferromagnetic"}, "notes_on_the_results": {"on_the_method": {"known_error": "We have no test on such salts of divalent manganese, and in our tests on ten ionic halides without moments, to which it gave 4 to 6 eV, HSE06 was 1.1 to 2.6 eV narrower than the measured band gap."}}, "run_times": {"this_property": ["HSE06 single point with band energies (30 atoms, 16 k-points, bands at 2 k-points, spin-polarised): 57 s on 32 vCPUs (AMD EPYC)."]}}